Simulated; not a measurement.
{"formula": "Ba2NbWO6", "space_group": "Fm-3m", "property": "surface energy and band edges", "of": {"face": "(1 1 1)", "terminations": ["Nb, with BaO3 at 1.16 Å beneath it as cut", "BaO3, with W at 1.21 Å beneath it as cut"]}, "method": {"name": "r²SCAN+U (U = 3 eV on W) on a slab, with HSE06 for the band edges that are marked so", "program": "dft"}, "notes": ["The cut breaks 20.5 Ba–O (2.91 Å) and 10.3 Nb–O (2.00 Å) bonds per nm², for the two new faces together.", "The slab's two sides differ, so its energy and stress are their means, and any pair of numbers is in the order of the terminations.", "With a U, the d or f electrons at a face may have several states, and no other was sought.", "The slab is bare and stoichiometric. A learned potential (PET-OMat) chose its cut and starting positions, from which r²SCAN+U relaxed it, with its middle held.", "The values leave out spin–orbit coupling.", "The remaining notes are on the crystal's structure and ground state.", "The gap in r²SCAN+U may be too narrow, but a U on Mo or W can also open a gap in a crystal that is really a metal.", "The magnetic orders were compared without spin–orbit coupling, which is strong on W, and can change which is lowest.", "r²SCAN+U can choose the wrong magnetic order, or give one to a crystal that really has none."], "caution": "Some of these results are doubtful; see the notes after them.", "structure": {"cell": {"a": 8.22}, "sites": [["Ba", "8c", 0.25, 0.25, 0.25], ["Nb", "4a", 0, 0, 0], ["W", "4b", 0.5, 0.5, 0.5], ["O", "24e", 0.2435, 0, 0]], "relaxed_in": "r²SCAN+U (U = 3 eV on W)", "starting_structure": "a calculated one from the Alexandria database", "slab": {"atoms": 100, "thickness_A": 23.7, "surface_cell": {"a": 5.82, "b": 10.06, "gamma": 90.0}}}, "values": {"mean_surface_energy_J_per_m2": null, "ionisation_energy_eV": null, "electron_affinity_eV": null}, "ground_state": {"method": "r²SCAN+U", "program": "dft", "energy_above_hull_meV_per_atom": 30, "magnetic_order": "antiferromagnetic"}, "notes_on_the_results": {"notes": ["Those differ slightly, which adds to the error of any difference between the runs, and can by itself fail a check.", "The slab, or the cell that it's set against, may not have kept the crystal's state of spins and orbitals, since the slab has under a quarter of that cell's gap. So its figures are unreliable, and none is given as a value.", "The remaining notes are on the crystal's structure and ground state.", "The lowest calculated mixture of competing phases rests on the fitted energy of W, with which that metal's compounds are usually off by 0.1 eV for each of its atoms, and seldom by over 0.3. Alloys and other metal-rich compounds of W are left out in r²SCAN+U, and one of them might lower the mixture."], "on_the_method": {"known_error": "None applies, since it gives no value."}}, "run_times": {"this_property": ["The learned potential PET-OMat, first guess at the structure, which DFT may not use (20 atoms): 14 s on 4 vCPUs (AMD EPYC).", "The learned potential PET-OMat, screening and relaxations of candidate slabs, 4 runs: from 81 s (at most 96 atoms, 1 face) to 4.1 min (at most 200 atoms, 2 faces) on 16 vCPUs (Intel Xeon), summing to 10 min.", "r²SCAN+U single point, 2 runs (60 atoms, spin-polarised, cell with vacuum): 5.2 min (25 k-points) and 32 min (100 k-points) on 16 vCPUs (Intel Xeon).", "r²SCAN+U single point, 3 runs (20 atoms, spin-polarised): from 25 s (5×5×5 k-mesh) to 48 s (120 k-points) on 4 vCPUs (Intel Xeon), summing to 2.0 min.", "r²SCAN+U single point, 16 runs (spin-polarised): from 28 s (40 atoms, 6 k-points, cell with vacuum) to 19 min (100 atoms, 15 k-points, cell with vacuum) on 16 vCPUs, summing to 82 min.", "r²SCAN+U relaxation in a fixed cell, 10 runs (spin-polarised, cell with vacuum): from 86 s (40 atoms, 12 k-points, 7 steps) to 23 min (100 atoms, 12 k-points, 16 steps) on 16 vCPUs (Intel Xeon), summing to 65 min.", "HSE06 single point with band energies (20 atoms, 32 k-points, bands at 1 k-point, spin-polarised): 31 s on 16 vCPUs (AMD EPYC).", "PBEsol+U single point (20 atoms, 8 k-points, spin-polarised): 7 s on 4 vCPUs (AMD EPYC).", "HSE06 single point, 5 runs (spin-polarised): from 19 s (20 atoms, 32 k-points) to 16 min (60 atoms, 8 k-points, cell with vacuum) on 16 vCPUs, summing to 39 min.", "r²SCAN+U single point with band energies, 2 runs (20 atoms, bands at 1 k-point, spin-polarised): 18 s (32 k-points) and 23 s (64 k-points) on 4 vCPUs (Intel Xeon).", "r²SCAN+U single point with band energies, 2 runs (spin-polarised, cell with vacuum): 5.2 min (60 atoms, 20 k-points, bands at 22 k-points) and 7.3 min (100 atoms, 15 k-points, bands at 18 k-points) on 16 vCPUs (Intel Xeon).", "Together these used 66 vCPU-hours.", "These runs were for 5 cuts of its faces together."]}}